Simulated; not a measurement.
{"formula": "AgNbTeO6", "space_group": "P-31c", "property": "spin–orbit splittings at the band edges", "method": {"name": "r²SCAN with spin–orbit coupling", "program": "dft", "known_error": "In our tests on 11 semiconductors with no atom heavier than tellurium, r²SCAN's split-off energies were typically 5% under the measured ones (in Carrier and Wei, arXiv:cond-mat/0403409), while its gaps are usually too narrow, and its spin splittings have had only one test against measurement (Sakano et al., arXiv:1205.3005)."}, "notes": ["The bands, and so the gap, were made self-consistent with spin–orbit coupling, with no atom moved.", "The crystal has an inversion, which with time reversal keeps every level twofold, so no band's spins are split.", "The remaining notes are on the crystal's structure and ground state.", "r²SCAN puts Cu's and Ag's filled d levels too high, so such a compound's gap is typically 0.8 to 1.5 eV too narrow, and can close."], "structure": {"cell": {"a": 5.298, "c": 10.131}, "sites": [["Ag", "2b", 0, 0, 0], ["Nb", "2c", "1/3", "2/3", 0.25], ["Te", "2d", "2/3", "1/3", 0.25], ["O", "12i", 0.0096, 0.3876, 0.6441]], "relaxed_in": "r²SCAN", "starting_structure": "a calculated one from the Alexandria database"}, "values": {"r²SCAN_gap_without_the_coupling_eV": 0.88, "r²SCAN_gap_with_the_coupling_eV": 0.85, "valence_top_at": "M", "conduction_bottom_at": "Γ", "valence_spin_splitting_meV": 0, "valence_spin_splitting_coefficient_α_eV_Å": 0, "conduction_spin_splitting_meV": 0, "conduction_spin_splitting_coefficient_α_eV_Å": 0}, "ground_state": {"method": "r²SCAN", "program": "dft", "energy_above_hull_meV_per_atom": 37, "magnetic_order": "none"}, "notes_on_the_results": {"notes": ["Without the coupling, neither edge is a threefold level that lies clear of the other bands, so no split-off energy is given."]}, "run_times": {"this_property": ["r²SCAN+SOC single point with band energies (18 atoms, 75 k-points, with a search for the band edges over many further k-points): 35 s on 16 vCPUs (Intel Xeon)."]}}